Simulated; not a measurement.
{"formula": "Li5NBr2", "space_group": "Immm", "property": "band gap under pressure", "method": {"name": "r²SCAN, from cells of slightly less and more volume with the shape and atoms relaxed, at 0 K", "program": "dft", "known_error": "In our tests of r²SCAN on nine mostly stiff crystals without moments, the gap's dE/d ln V was on average 1.0 eV from the measured one and its dE/dP 7 meV per GPa, though a soft crystal's error per GPa can be many times that."}, "notes": ["The remaining notes are on the crystal's structure and ground state.", "The gap in r²SCAN is typically 20 to 30% too narrow, by our tests."], "values": {"gap_slope_with_pressure_meV_per_GPa": 97.9, "gap_slope_with_log_volume_eV": -2.71, "least_direct_gap_slope_with_log_volume_eV": -3.28, "hydrostatic_bulk_modulus_GPa": 27.6}, "structure": {"cell": {"a": 3.891, "b": 6.02, "c": 11.733}, "sites": [["Li", "2a", 0, 0, 0], ["Li", "8l", 0, 0.2836, 0.3807], ["N", "2b", 0, 0.5, 0.5], ["Br", "4j", 0.5, 0, 0.3259]], "relaxed_in": "r²SCAN", "starting_structure": "a calculated one from the Materials Project"}, "ground_state": {"method": "r²SCAN", "program": "dft", "energy_above_hull_meV_per_atom": 0, "band_gap_eV": 2.73, "magnetic_order": "none"}, "notes_on_the_results": {"notes": ["With 2% less and more volume (steps of 0.02 in ln V), and the shape and atoms relaxed, the pressure changes by +0.58 and −0.53 GPa, which is a bulk modulus of 27.6 GPa. Each 1% of volume changes a by 0.21%, b by 0.36% and c by 0.43%.", "The r²SCAN gap changes by +56 meV when squeezed and by −52 meV when stretched, so dE/d ln V is −2.71 eV and dE/dP is 97.9 meV per GPa.", "The least direct gap changes by +68 meV when squeezed and by −63 meV when stretched, so its dE/d ln V is −3.28 eV and its dE/dP is 118.7 meV per GPa.", "The remaining notes are on the crystal's structure and ground state.", "An estimate puts this formula's other structure higher. It rests on a stored DFT result in the DFT code's r²SCAN+rVV10, shifted by a fit to the scale of the DFT code's r²SCAN. Only the shift depends on a structure that a learned potential relaxed."]}, "run_times": {"this_property": ["r²SCAN relaxation in a fixed cell, 6 runs (8 atoms, 288 k-points): from 5 s (1 step) to 9 s (3 steps) on 16 vCPUs (AMD EPYC), summing to 42 s.", "r²SCAN single point with band energies, 3 runs (8 atoms, 64 k-points): from 6 s (bands at 65 k-points) to 6 s (bands at 31 k-points) on 4 vCPUs (AMD EPYC), summing to 18 s.", "Together these used 12 vCPU-minutes."]}}